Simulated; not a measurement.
{"formula": "Mg2RuH6", "space_group": "Fm-3m", "property": "refractive index and optical absorption", "method": {"name": "r²SCAN by independent particles, moved to HSE06's gap, without excitons, local fields, phonons or spin–orbit coupling", "program": "dft", "known_error": "In our tests on 54 crystals with direct gaps over 1.2 eV, it missed the refractive index measured below the gap by 3% on average, while Abbe numbers were about a quarter too high, and absorption near the edge was often only half the measured."}, "notes": ["If this gap lies between the filled and the empty d levels of Ru, excitations within that shell can absorb light far below it.", "The onsets share the error of HSE06's gap. In our tests on 13 compounds of Ru, Rh or Os without moments, to which it gave under 2.3 eV, HSE06's gap was always wider than the measured one, by 0.35 eV on average.", "The remaining notes are on the crystal's structure and ground state.", "The gap in r²SCAN is typically 20 to 30% too narrow, by our tests."], "caution": "Some of these results are doubtful; see the notes after them.", "values": {"refractive_index_at_long_wavelengths": 2.18, "electronic_permittivity": 4.75, "refractive_index_at_589_nm": 2.23, "abbe_number": 32, "onset_of_direct_absorption_at_1_per_μm_eV": 5.42, "onset_above_band_gap_eV": 0.88, "onset_of_direct_absorption_at_10_per_μm_eV": 5.88, "direct_absorption_at_589_nm_per_μm": 0, "efficiency_of_an_ideal_solar_cell_0.5_μm_thick_by_direct_absorption_percent": 0.0}, "structure": {"cell": {"a": 6.605}, "sites": [["Mg", "8c", 0.25, 0.25, 0.25], ["Ru", "4a", 0, 0, 0], ["H", "24e", 0.2526, 0, 0]], "relaxed_in": "r²SCAN", "starting_structure": "a calculated one from the Materials Project"}, "ground_state": {"method": "r²SCAN", "program": "dft", "energy_above_hull_meV_per_atom": 0, "magnetic_order": "none"}, "notes_on_the_results": {"notes": ["Every transition is moved up by 1.02 eV, which makes the least direct gap 4.53 eV, as in HSE06. That is also its band gap.", "The transition across r²SCAN's least direct gap, at X, is forbidden or nearly so: its Kane energy 2|p|²/m is under 0.01 eV. The first transition at that point whose mean Kane energy is 1 eV or more lies 2.50 eV higher.", "Direct absorption that is under 1 per μm, but can still matter in a thick piece, begins at the least direct gap of 4.53 eV.", "Up to 12 eV, the mean ε₂, smoothed, has peaks of 3.9 at 6.0 eV, 7.8 at 6.9 eV, 11 at 8.1 eV and 12 at 9.4 eV.", "Spin–orbit coupling, which is left out, narrows the band gap by 0.06 eV, and may move the onsets by as much."]}, "run_times": {"this_property": ["HSE06 single point with band energies (9 atoms, 4×4×4 k-mesh, bands at 1 k-point): 8 s on 16 vCPUs (AMD EPYC).", "r²SCAN single point with independent-particle optics, 2 runs (9 atoms, 6×6×6 k-mesh): 2 s (1 k-point for the optics, 19 empty bands) and 5 s (26 empty bands) on 4 vCPUs (AMD EPYC).", "Together these used 2.6 vCPU-minutes."]}}